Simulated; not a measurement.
{"formula": "Mg2InVO6", "space_group": "R3", "property": "orbital make-up of the electronic states", "method": {"name": "r²SCAN, with Löwdin's projections of the states", "program": "our DFT code", "known_error": "In our tests on 61 crystals, our DFT code and VASP agreed within 0.05 eV on a centre and 1 point on a share nine times in ten, but another choice of orbitals often changes a share by 10 to 60% of itself, and typically moves a centre by 0.1 eV, or by 0.3 for an early metal's d and 0.7 for a metal's p."}, "notes": ["Our DFT code projects the states on free atoms' orbitals, made orthogonal by Löwdin's method, and our own script averages over energy, so counts and shares are approximate.", "A shell's centre is the mean energy of the middle 80% of its filled states, over all its element's atoms, and its marks are the means around their 10% and 90% points. Its count includes its share of the bonds, so a formally empty shell has one too.", "What a shell has below the lowest energy that is counted, as in the 2s bands of N, O and F, is left out, so its count can be short.", "Energies are from the valence-band top, and states are counted down to −12 eV, or −17 for In 5s. A shell may have gaps between its marks, so its centre is a mean and needn't be a level. Weight in a distant band can pull a mark far out, and the centre too.", "The shares of the highest filled and the lowest empty state are means over any states that are degenerate with them. Those within 0.3 eV can differ, since a flatter band nearby can outweigh that state.", "The rest of the states lies in shells that aren't named, such as most elements' outer s, or in no orbital, as between the atoms. Most metals' empty p shells aren't projected on, so their neighbours' counts and shares take in part of that weight.", "These states are calculated without spin–orbit coupling, which would split In 5p.", "The remaining notes are on the crystal's structure and ground state.", "In our tests on thirteen oxides of pentavalent V, the gap in r²SCAN was from 13% narrower than the measured one to 30% wider, and more often wider."], "values": {"filled_shells": {"In 5s": {"electrons_per_atom": 0.5, "centre_eV": -4.96, "lower_mark_eV": -5.7, "upper_mark_eV": -2.1}, "In 5p": {"electrons_per_atom": 0.7, "centre_eV": -3.41, "lower_mark_eV": -4.8, "upper_mark_eV": -1.1}, "V 3d": {"electrons_per_atom": 2.8, "centre_eV": -3.63, "lower_mark_eV": -4.9, "upper_mark_eV": -1.6}, "O 2p": {"electrons_per_atom": 5.1, "centre_eV": -2.27, "lower_mark_eV": -4.5, "upper_mark_eV": -0.5}}, "shares_within_0.3_eV_of_the_valence_band_top_percent": {"O 2p": 96, "V 3d": 1, "In 5p": 1, "the rest": 3}, "shares_within_0.3_eV_of_the_conduction_band_bottom_percent": {"V 3d": 71, "O 2p": 20, "In 5s": 3, "In 5p": 1, "the rest": 4}, "shares_of_the_highest_filled_state_percent": {"O 2p": 97, "the rest": 3}, "shares_of_the_lowest_empty_state_percent": {"V 3d": 75, "O 2p": 12, "In 5s": 6, "the rest": 8}}, "structure": {"cell": {"a": 5.16, "c": 13.819}, "sites": [["Mg", "3a", 0, 0, 0], ["Mg", "3a", 0, 0, 0.4955], ["In", "3a", 0, 0, 0.7158], ["V", "3a", 0, 0, 0.2069], ["O", "9b", 0.0104, 0.3711, 0.9304], ["O", "9b", 0.0117, 0.7209, 0.1054]], "relaxed_in": "r²SCAN", "starting_structure": "a calculated one from the Alexandria database"}, "ground_state": {"method": "r²SCAN", "program": "our DFT code", "energy_above_hull_meV_per_atom": 102, "magnetic_order": "none"}, "run_times": {"this_property": ["Our DFT code, r²SCAN single point with density of states (10 atoms, 6×6×6 k-mesh, 13×13×13 k-mesh for the density of states): 23 s on 16 vCPUs (AMD EPYC)."]}}